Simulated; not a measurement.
{"case": "Zr in place of Ti at the interface of TiSi(101) on Si(001)", "method": "The results below are calculated by density functional theory, and not measured. Each follows the name of its functional. The learned potential PET-MAD relaxed 161 starting structures. From its lowest, r²SCAN in our DFT code (PAW, 500 eV, Gaussian smearing of 0.1 eV) relaxed 11 to 0.02 eV/Å on a shifted 3×3 k-mesh, and gave the listed sites' values on 6×6. The slab has a dipole correction. Its two ends are held, at the distance that PET-MAD's relaxation or else the clean cell gave, unless r²SCAN's stress across it was over 0.3 GPa and so reset that. HSE06, also in our DFT code, ran on the whole cell at r²SCAN's structures. Its value is its difference from r²SCAN on 4×4, added to r²SCAN's. Taking that on 3×3 instead moves the energies and shifts that are given by up to 0.01 eV. For 3 of HSE06's sites our DFT code warned that a state with a gap or unpaired electrons might lie lower, which wasn't pursued. Band edges are the bulk crystal's in the same functional, placed in the cell by the potential at its atoms. For the lower density, only each region's lowest site, and any undistorted rival of a distorted one, were relaxed again by r²SCAN in a wider cell, with spin where they had it and values on 3×3. The meshes leave a change of under about 0.03 eV between the densities unresolved. A site has spin only where a moment is given. Nothing has spin–orbit coupling.", "check_against_measurements": "This method failed its check against measurements: r²SCAN missed 14 segregation and partition energies at silicides and germanides by 0.46 eV (root mean square), against 0.28 eV for guessing zero, though nearly all of those rest on one study each and about half weren't at equilibrium. Its shifts at the lowest site missed 22 measured changes in the effective barrier, mostly at unknown densities of dopant, by 0.26 eV, against 0.29 eV for guessing no change, and had the right sign for only 11 of the 15 that were 0.1 eV or more. No measurement tested the segregation energy from the semiconductor's interior, which site is lowest, the barriers themselves, or any value in HSE06 or at the lower density.", "numerical_checks": "In 24 cases at contacts, r²SCAN single points in VASP came within 0.08 eV of our DFT code's for one segregation energy each and any shift, and a finer k-mesh moved those by up to 0.04 eV. A longer search found no lower site for that energy but for a form of Se in Si that only a dense sheet can take. A slab thinner by a fifth moved four dopants' energies at one contact by up to 0.07 eV from the semiconductor's interior and 0.13 eV from the metal's.", "limits": "This is one ordered interface at 0 K, with one dopant atom in each cell. It has no steps, dislocations, vacancies, clusters or second phases, which can dominate a real sample, and nothing tests whether so much of the dopant would dissolve.", "interface": "Calculated figures here are r²SCAN's, unless another method is named. TiSi (FeB type, space group Pnma, with a = 6.51, b = 3.63 and c = 4.99 Å before straining) is laid with its (101) face on Si(001), and its [0 1 0] direction along the semiconductor's [1 −1 0]. The semiconductor has r²SCAN's own lattice, and the contact is strained to fit it, by +6.0% along that direction and −6.1% across it. This orientation was picked because it fits a small cell, and needn't be the one in which a real film grows. The Si ends in a plane of 4 Si, with 2 bonds between those atoms. The next plane has 4 Si and 2 Ti, and the one over it 4 Si and 2 Ti. The bonds from the semiconductor to the contact, up to 1.2 times the sum of the covalent radii, are 8 Si–Ti of 2.70 to 2.83 Å and 2 Si–Si of 2.55 Å. The slab has 30 Å of the semiconductor under 13 Å of the contact. The contact's far face is held on the strained crystal's sites, and is bare. Hydrogen closes every bond of the semiconductor's far face. The learned potential PET-MAD searched over where each crystal ends and how the two lie, with single atoms of Ti and Si added or removed, and r²SCAN relaxed 10 of its lowest structures. The lowest of those was taken. Short anneals with that potential then found no lower arrangement of the same atoms. The search may have missed a lower structure, and kept only abrupt ones, so any mixing or further reaction of the two crystals is left out. The structure wasn't compared with a measured one.", "definitions": "The segregation energy is that of the cell with Zr on the lowest site found at the interface, less that with it on the lowest found in one side's interior, both in place of Ti. It is negative where the dopant prefers the interface, which reaches from about 2.7 Å under the boundary to 4.0 Å over it. The boundary is the height at which Si, below, meets TiSi. The energies in sites count from that lowest site at the interface. Every cell is neutral and has one dopant, so in an interior too the dopants form a sheet. Its carriers can pass to the other side, 1 to 2 nm away, so that reference isn't a bulk crystal's at a set Fermi level. The shift is the doped cell's barrier for electrons less the clean cell's, from the electrostatic potential at the deep atoms of each side, so that it includes any band bending in the first 1 to 2 nm. The barrier for holes changes by as much the other way. A barrier lies between the Fermi level and a band edge of bulk Si, and is negative where the Fermi level is in that band. Zr was also tried in place of Si or as an interstitial, with DFT only where the potential put that near the lowest. Sites that replace different atoms are compared at the chemical potentials that the crystals Si and TiSi set.", "dopant_density_in_1e14_per_cm2": 1.69, "segregation_energy_eV": {"from the interior of TiSi": {"r2SCAN": -0.04, "HSE06": -0.04}}, "electron_barrier_shift_eV": {"r2SCAN": -0.01, "HSE06": -0.01}, "lowest_site_at_the_interface": {"relaxed_in": "r2SCAN", "place": "the third atomic layer of TiSi", "sort": "in place of Ti", "height_over_the_boundary_A": 3.2, "neighbours": "7 Si at 2.59 to 2.90 Å and 8 Ti at 3.14 to 3.42 Å", "replaces_atom": 102}, "barriers_eV": {"r2SCAN": {"clean": {"for electrons": 0.44, "for holes": 0.34}, "doped": {"for electrons": 0.43, "for holes": 0.35}}, "HSE06": {"clean": {"for electrons": 0.6, "for holes": 0.56}, "doped": {"for electrons": 0.59, "for holes": 0.57}}}, "at_a_lower_density_in_r2SCAN": {"dopant_density_in_1e14_per_cm2": 0.84, "segregation_energy_eV": {"from the interior of TiSi": -0.04}, "electron_barrier_shift_eV": 0.0, "neighbours_at_the_interface": "7 Si at 2.59 to 2.89 Å and 8 Ti at 3.14 to 3.41 Å"}, "over_all_sorts_of_site_in_r2SCAN": {"lowest_sort": {"at the interface": "in place of Ti", "inside Si": "as an interstitial", "inside TiSi": "in place of Ti"}, "segregation_energy_eV": {"from the interior of Si": -3.73, "from the interior of TiSi": -0.04}, "electron_barrier_shift_eV": -0.01}, "sites": [{"relaxed_in": "r2SCAN", "place": "the interior of Si", "sort": "as an interstitial", "height_over_the_boundary_A": -14.3, "neighbours": "10 Si at 2.51 to 2.84 Å", "counts_as_the_interface": false, "energy_eV": {"r2SCAN": 3.73}, "raises_the_upper_ends_levels_against_the_lowers_by_eV": {"r2SCAN": 0.23}}, {"relaxed_in": "r2SCAN", "place": "the first atomic layer of TiSi", "sort": "in place of Ti", "height_over_the_boundary_A": 0.5, "neighbours": "9 Si at 2.67 to 2.78 Å and 3 Ti at 3.39 Å", "replaces_atom": 101, "counts_as_the_interface": true, "energy_eV": {"r2SCAN": 0.08, "HSE06": 0.08}, "electron_barrier_shift_eV": {"r2SCAN": -0.03, "HSE06": -0.04}}, {"relaxed_in": "r2SCAN", "place": "the second atomic layer of TiSi", "sort": "in place of Ti", "height_over_the_boundary_A": 2.2, "neighbours": "8 Si at 2.65 to 2.91 Å and 5 Ti at 3.18 to 3.24 Å", "replaces_atom": 103, "counts_as_the_interface": true, "energy_eV": {"r2SCAN": 0.27}, "electron_barrier_shift_eV": {"r2SCAN": 0.0}}, {"relaxed_in": "r2SCAN", "place": "the third atomic layer of TiSi", "sort": "in place of Ti", "height_over_the_boundary_A": 3.2, "neighbours": "7 Si at 2.59 to 2.90 Å and 8 Ti at 3.14 to 3.42 Å", "replaces_atom": 102, "counts_as_the_interface": true, "energy_eV": {"r2SCAN": 0.0, "HSE06": 0.0}, "electron_barrier_shift_eV": {"r2SCAN": -0.01, "HSE06": -0.01}}, {"relaxed_in": "r2SCAN", "place": "the third atomic layer of TiSi", "sort": "in place of Ti", "height_over_the_boundary_A": 3.5, "neighbours": "7 Si at 2.60 to 2.81 Å and 8 Ti at 3.14 to 3.39 Å", "replaces_atom": 110, "counts_as_the_interface": true, "energy_eV": {"r2SCAN": 0.09}, "electron_barrier_shift_eV": {"r2SCAN": -0.01}}, {"relaxed_in": "r2SCAN", "place": "the interior of TiSi", "sort": "in place of Ti", "height_over_the_boundary_A": 7.5, "neighbours": "7 Si at 2.59 to 2.82 Å and 8 Ti at 3.15 to 3.42 Å", "replaces_atom": 131, "counts_as_the_interface": false, "energy_eV": {"r2SCAN": 0.04, "HSE06": 0.04}}], "change_in_an_electrons_potential_energy": {"about": "In r²SCAN, with the dopant on that lowest site: the median over the other atoms in slices of 4 Å, against the deep atoms of Si.", "height_over_the_boundary_A": [-30, -27, -22, -18, -14, -10, -6, -2, 2, 6, 10, 13], "eV": [0.0, 0.0, 0.0, 0.0, 0.0, 0.0, 0.0, 0.0, 0.01, 0.01, 0.01, 0.01]}, "structures": {"about": "Cartesian positions in Å, both relaxed in r²SCAN. The doped one has the lowest site at the interface, and began from PET-MAD's relaxed structure. Atoms count from 1.", "cell": [[7.6993, 0.0, 0.0], [0.0, 7.6993, 0.0], [0.0, 0.0, 58.937]], "boundary_z": 38.38, "held_atoms": [1, 2, 9, 10, 17, 18, 25, 26, 33, 34, 35, 36, 37, 38, 39, 40, 143, 144, 146, 147, 148, 149, 154, 155, 157, 158, 159, 160], "clean": ["Si 3.558 3.859 7.873", "Si 3.905 5.785 9.158", "Si 5.826 1.935 10.518", "Si 5.789 3.859 11.877", "Si 0.015 0.010 13.238", "Si 0.017 1.935 14.599", "Si 1.942 5.784 15.960", "Si 1.942 0.009 17.321", "Si 3.558 0.010 7.871", "Si 3.905 1.934 9.159", "Si 5.826 5.784 10.518", "Si 5.789 0.010 11.878", "Si 0.015 3.859 13.238", "Si 0.017 5.784 14.599", "Si 1.942 1.934 15.960", "Si 1.942 3.859 17.322", "Si 7.407 3.860 7.876", "Si 0.057 5.785 9.161", "Si 1.977 1.935 10.519", "Si 1.940 3.860 11.879", "Si 3.865 0.010 13.239", "Si 3.867 1.935 14.600", "Si 5.792 5.784 15.960", "Si 5.792 0.009 17.321", "Si 7.407 0.011 7.877", "Si 0.057 1.935 9.160", "Si 1.977 5.784 10.519", "Si 1.940 0.010 11.879", "Si 3.865 3.859 13.239", "Si 3.867 5.784 14.600", "Si 5.792 1.934 15.960", "Si 5.792 3.859 17.322", "H 2.086 3.859 7.664", "H 4.129 3.859 6.501", "H 2.086 0.010 7.659", "H 4.132 0.010 6.502", "H 0.270 3.860 6.501", "H 5.933 3.861 7.679", "H 5.932 0.012 7.684", "H 0.266 0.010 6.500", "Si 3.867 3.859 18.683", "Si 3.867 5.784 20.044", "Si 5.792 1.933 21.404", "Si 5.792 3.858 22.764", "Si 0.018 0.009 24.129", "Si 0.018 1.936 25.489", "Si 1.943 5.779 26.847", "Si 1.943 0.006 28.202", "Si 3.868 3.860 29.581", "Si 3.867 0.009 18.682", "Si 3.867 1.933 20.043", "Si 5.792 5.784 21.405", "Si 5.792 0.009 22.767", "Si 0.018 3.857 24.124", "Si 0.018 5.780 25.487", "Si 1.943 1.936 26.850", "Si 1.943 3.859 28.217", "Si 3.868 0.005 29.560", "Si 0.018 3.859 18.683", "Si 0.018 5.784 20.044", "Si 1.942 1.933 21.404", "Si 1.942 3.858 22.764", "Si 3.867 0.009 24.129", "Si 3.867 1.936 25.489", "Si 5.792 5.779 26.847", "Si 5.792 0.006 28.202", "Si 0.018 3.860 29.581", "Si 0.018 0.009 18.682", "Si 0.018 1.933 20.043", "Si 1.942 5.784 21.405", "Si 1.942 0.009 22.767", "Si 3.867 3.857 24.124", "Si 3.867 5.780 25.487", "Si 5.792 1.936 26.850", "Si 5.792 3.859 28.217", "Si 0.018 0.005 29.560", "Si 3.868 5.793 30.936", "Si 5.792 1.918 32.286", "Si 5.792 3.852 33.621", "Si 0.018 0.026 35.060", "Si 0.018 1.956 36.416", "Si 1.943 4.908 37.554", "Si 3.868 1.921 30.927", "Si 5.792 5.797 32.298", "Si 5.792 0.013 33.684", "Si 0.018 3.820 34.972", "Si 0.018 5.747 36.340", "Si 1.943 2.476 37.736", "Si 0.018 5.793 30.936", "Si 1.943 1.918 32.286", "Si 1.943 3.851 33.621", "Si 3.868 0.026 35.060", "Si 3.868 1.956 36.416", "Si 5.793 4.908 37.555", "Si 0.018 1.921 30.927", "Si 1.943 5.797 32.299", "Si 1.943 0.013 33.684", "Si 3.868 3.820 34.972", "Si 3.868 5.747 36.341", "Si 5.792 2.475 37.736", "Ti 0.018 6.099 39.031", "Ti 1.943 6.933 41.613", "Ti 1.943 2.291 40.561", "Si 0.018 0.567 40.462", "Si 1.943 4.845 40.227", "Si 1.943 0.226 38.945", "Si 0.018 3.559 39.370", "Ti 0.018 1.436 42.909", "Ti 1.943 5.262 44.535", "Ti 0.018 4.492 41.888", "Si 0.018 3.557 44.438", "Si 1.943 0.146 44.112", "Si 1.943 3.149 42.990", "Si 0.018 6.550 43.343", "Ti 3.868 6.099 39.031", "Ti 5.792 6.933 41.613", "Ti 5.793 2.291 40.560", "Si 3.868 0.567 40.462", "Si 5.793 4.845 40.227", "Si 5.792 0.225 38.945", "Si 3.868 3.559 39.371", "Ti 3.868 1.436 42.909", "Ti 5.793 5.262 44.535", "Ti 3.867 4.492 41.888", "Si 3.868 3.557 44.438", "Si 5.793 0.146 44.111", "Si 5.793 3.149 42.990", "Si 3.868 6.550 43.343", "Ti 1.943 2.208 45.552", "Ti 0.018 4.408 46.861", "Ti 0.018 7.451 45.845", "Si 1.943 6.110 46.969", "Si 0.018 1.820 47.286", "Ti 5.792 2.208 45.552", "Ti 3.868 4.408 46.861", "Ti 3.868 7.451 45.845", "Si 5.793 6.110 46.969", "Si 3.868 1.820 47.286", "Ti 1.943 5.149 49.510", "Ti 1.943 0.538 48.501", "Si 0.018 6.525 48.433", "Si 1.943 3.115 48.041", "Ti 0.018 7.388 50.852", "Ti 1.943 3.520 52.437", "Ti 0.018 2.761 49.760", "Si 0.018 1.816 52.369", "Si 1.943 6.098 52.033", "Si 1.943 1.393 50.919", "Si 0.018 4.810 51.255", "Ti 5.793 5.149 49.510", "Ti 5.793 0.538 48.501", "Si 3.868 6.525 48.433", "Si 5.793 3.115 48.040", "Ti 3.868 7.388 50.852", "Ti 5.793 3.520 52.437", "Ti 3.868 2.761 49.760", "Si 3.868 1.816 52.369", "Si 5.793 6.098 52.033", "Si 5.793 1.393 50.919", "Si 3.868 4.810 51.255"], "doped": ["Si 3.558 3.859 7.776", "Si 3.905 5.785 9.062", "Si 5.826 1.935 10.423", "Si 5.789 3.860 11.783", "Si 0.015 0.011 13.145", "Si 0.018 1.936 14.507", "Si 1.942 5.785 15.869", "Si 1.943 0.011 17.231", "Si 3.558 0.010 7.775", "Si 3.905 1.934 9.062", "Si 5.826 5.785 10.423", "Si 5.789 0.010 11.784", "Si 0.015 3.860 13.145", "Si 0.018 5.785 14.507", "Si 1.942 1.936 15.869", "Si 1.943 3.861 17.232", "Si 7.407 3.860 7.779", "Si 0.057 5.785 9.064", "Si 1.977 1.935 10.424", "Si 1.940 3.860 11.784", "Si 3.865 0.011 13.146", "Si 3.868 1.936 14.507", "Si 5.792 5.785 15.869", "Si 5.792 0.011 17.231", "Si 7.407 0.011 7.780", "Si 0.057 1.935 9.064", "Si 1.977 5.785 10.424", "Si 1.940 0.011 11.784", "Si 3.865 3.860 13.145", "Si 3.868 5.785 14.507", "Si 5.792 1.936 15.869", "Si 5.792 3.861 17.231", "H 2.086 3.859 7.568", "H 4.129 3.859 6.405", "H 2.086 0.010 7.563", "H 4.132 0.010 6.405", "H 0.270 3.860 6.404", "H 5.933 3.861 7.583", "H 5.932 0.012 7.588", "H 0.266 0.010 6.404", "Si 3.868 3.861 18.594", "Si 3.868 5.787 19.955", "Si 5.792 1.936 21.317", "Si 5.792 3.861 22.678", "Si 0.018 0.013 24.044", "Si 0.019 1.940 25.405", "Si 1.943 5.784 26.764", "Si 1.943 0.011 28.120", "Si 3.868 3.866 29.500", "Si 3.867 0.011 18.593", "Si 3.868 1.936 19.955", "Si 5.792 5.787 21.318", "Si 5.792 0.012 22.681", "Si 0.018 3.862 24.039", "Si 0.018 5.785 25.403", "Si 1.943 1.941 26.767", "Si 1.944 3.864 28.135", "Si 3.868 0.012 29.479", "Si 0.018 3.861 18.594", "Si 0.018 5.786 19.956", "Si 1.943 1.936 21.317", "Si 1.943 3.861 22.678", "Si 3.867 0.013 24.044", "Si 3.868 1.940 25.405", "Si 5.792 5.784 26.764", "Si 5.793 0.012 28.120", "Si 0.019 3.866 29.500", "Si 0.018 0.011 18.593", "Si 0.018 1.936 19.955", "Si 1.943 5.787 21.318", "Si 1.943 0.013 22.681", "Si 3.868 3.862 24.039", "Si 3.868 5.784 25.403", "Si 5.793 1.942 26.767", "Si 5.793 3.865 28.135", "Si 0.018 0.012 29.479", "Si 3.868 5.800 30.856", "Si 5.793 1.924 32.207", "Si 5.793 3.859 33.541", "Si 0.017 0.036 34.985", "Si 0.017 1.968 36.339", "Si 1.942 4.924 37.474", "Si 3.869 1.928 30.846", "Si 5.793 5.805 32.219", "Si 5.793 0.021 33.606", "Si 0.017 3.830 34.893", "Si 0.016 5.754 36.264", "Si 1.944 2.483 37.653", "Si 0.019 5.800 30.855", "Si 1.944 1.926 32.207", "Si 1.943 3.860 33.543", "Si 3.870 0.036 34.984", "Si 3.870 1.969 36.338", "Si 5.793 4.927 37.490", "Si 0.019 1.928 30.847", "Si 1.943 5.806 32.220", "Si 1.943 0.023 33.608", "Si 3.869 3.831 34.892", "Si 3.869 5.755 36.265", "Si 5.793 2.494 37.661", "Ti 0.014 6.112 38.965", "Zr 1.940 6.945 41.560", "Ti 1.943 2.302 40.502", "Si -0.023 0.618 40.377", "Si 1.942 4.792 40.126", "Si 1.943 0.250 38.844", "Si 0.000 3.568 39.311", "Ti 0.010 1.434 42.886", "Ti 1.943 5.260 44.531", "Ti 0.006 4.485 41.854", "Si 0.019 3.554 44.418", "Si 1.942 0.157 44.140", "Si 1.942 3.149 42.956", "Si -0.012 6.536 43.364", "Ti 3.869 6.111 38.965", "Ti 5.793 6.951 41.585", "Ti 5.791 2.321 40.516", "Si 3.905 0.615 40.376", "Si 5.792 4.873 40.184", "Si 5.792 0.255 38.870", "Si 3.884 3.569 39.312", "Ti 3.874 1.434 42.885", "Ti 5.791 5.253 44.543", "Ti 3.878 4.486 41.855", "Si 3.865 3.553 44.418", "Si 5.792 0.150 44.107", "Si 5.792 3.150 42.971", "Si 3.896 6.537 43.362", "Ti 1.942 2.220 45.549", "Ti 0.021 4.408 46.851", "Ti 0.007 7.452 45.851", "Si 1.943 6.113 46.966", "Si 0.017 1.823 47.283", "Ti 5.792 2.213 45.544", "Ti 3.864 4.408 46.851", "Ti 3.878 7.452 45.851", "Si 5.792 6.105 46.974", "Si 3.868 1.823 47.284", "Ti 1.943 5.149 49.510", "Ti 1.942 0.539 48.500", "Si 0.018 6.524 48.433", "Si 1.943 3.117 48.040", "Ti 0.018 7.388 50.852", "Ti 1.943 3.520 52.437", "Ti 0.017 2.761 49.759", "Si 0.018 1.816 52.369", "Si 1.943 6.098 52.034", "Si 1.943 1.393 50.920", "Si 0.018 4.810 51.255", "Ti 5.792 5.149 49.512", "Ti 5.793 0.538 48.499", "Si 3.867 6.524 48.433", "Si 5.792 3.119 48.036", "Ti 3.868 7.388 50.852", "Ti 5.793 3.520 52.437", "Ti 3.869 2.761 49.759", "Si 3.868 1.816 52.369", "Si 5.793 6.098 52.034", "Si 5.793 1.393 50.920", "Si 3.868 4.810 51.255"]}, "run_times": ["r²SCAN relaxation in our DFT code, 15 runs (160 to 320 atoms): 177 to 572 s each on 16 vCPUs (AMD EPYC, Intel Xeon).", "search of the dopant's sites with the learned potential PET-MAD (160 atoms): 390 s on 16 vCPUs (Intel Xeon).", "r²SCAN single point in our DFT code, 21 runs (2 to 320 atoms): 3 to 783 s each on 16 vCPUs (AMD EPYC).", "HSE06 single point in our DFT code, 8 runs (160 atoms): 262 to 490 s each on 32 vCPUs (AMD EPYC).", "r²SCAN band edges of a bulk crystal in our DFT code, 2 runs (2 atoms): 5 s each on 16 vCPUs (AMD EPYC).", "HSE06 band edges of a bulk crystal in our DFT code (2 atoms): 7 s on 16 vCPUs (AMD EPYC)."]}